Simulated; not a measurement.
{"formula": "Hf2CBi", "space_group": "P6_3/mmc", "property": "Bader charges", "method": {"name": "r²SCAN, with Bader's analysis of the density", "program": "our DFT code", "known_error": "In our tests on over 100 crystals, our DFT code's and VASP's mean charges of an element differed by 0.01 e in the median, and by about 0.3 e at most, in perchlorates, where our DFT code's match a calculation with all the electrons."}, "notes": ["A Bader charge is not an oxidation state: in a salt it's usually smaller, and in an alloy it also counts how the atoms share the space.", "Our own script averages the atoms' charges, and gives any maximum of the density on a bond between two like atoms of a non-metal or metalloid to those atoms.", "Electrons between the atoms, as in an electride, count as an atom's unless the density has a maximum there.", "The values leave out spin–orbit coupling."], "structure": {"cell": {"a": 3.443, "c": 14.135}, "sites": [["Hf", "4f", "1/3", "2/3", 0.5824], ["C", "2a", 0, 0, 0], ["Bi", "2c", "1/3", "2/3", 0.25]], "relaxed_in": "r²SCAN", "starting_structure": "a calculated one, made by putting other elements into a structure from the Materials Project or the Crystallography Open Database and relaxing it with the learned potential PET-OMat"}, "values": {"mean_charges_e": {"Hf": 1.64, "C": -2.32, "Bi": -0.97}, "mean_basin_volumes_Å3": {"Hf": 14.0, "C": 15.0, "Bi": 29.6}}, "ground_state": {"method": "r²SCAN", "program": "our DFT code", "energy_above_hull_meV_per_atom": 28, "magnetic_order": "none"}, "run_times": {"this_property": ["Our DFT code, r²SCAN single point with Bader charges (8 atoms, 784 k-points): 21 s on 4 vCPUs (AMD EPYC)."]}}